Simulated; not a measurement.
{"formula": "Sr2Ag2Au4Al", "space_group": "I4/mmm", "property": "relaxed structure and formation energy", "method": {"name": "r²SCAN", "program": "dft", "known_error": "On alloys and other crystals with few anions or none in our tests, it missed measured formation enthalpies by 0.05 eV per atom and volumes by 1.5% on average. Its competing phases and elements may have used any of our builds. Put on one zero, their energies agreed within 0.13 meV per atom in nine of ten, but about one magnetic run in fifty ended in another state."}, "notes": ["A learned potential took the relaxation's first steps, and DFT finished it. No distortion of lower symmetry was looked for, except any that an order of spins or orbitals brings, so the crystal may be unstable against one.", "The values with spin–orbit coupling rest on a further run, with no atom moved. All the others leave it out.", "The hull is built from a list of measured and predicted phases of these elements, in the same method. Most of those were relaxed by a learned potential and then loosely by DFT, which in a few left the potential's cell as it was.", "In our tests the cohesive energies of 22 transition metals missed by 0.4 eV per atom on average, and a compound carries its elements' errors in proportion.", "The states at the Fermi level are averaged over about 0.1 eV.", "The formation energy is relative to fcc Sr (ferromagnetic in r²SCAN, unlike the real metal; the moments lower that metal by about 8 meV per Sr atom), fcc Ag, fcc Au and fcc Al.", "Our list of phases has no other structure of this formula, so none was compared."], "structure": {"cell": {"a": 6.693, "c": 9.004}, "sites": [["Sr", "4d", 0, 0.5, 0.25], ["Ag", "4e", 0, 0, 0.2921], ["Au", "8h", 0.2707, 0.2707, 0], ["Al", "2a", 0, 0, 0]], "relaxed_in": "r²SCAN", "before_relaxation": {"source": "a calculated one from the Alexandria database", "space_group": "I4/mmm", "cell": {"a": 6.793, "c": 8.986}, "sites": [["Sr", "4d", 0, 0.5, 0.25], ["Ag", "4e", 0, 0, 0.2935], ["Au", "8h", 0.268, 0.268, 0], ["Al", "2a", 0, 0, 0]]}}, "values": {"formation_energy_eV_per_atom": -0.505, "energy_above_hull_meV_per_atom": 94, "cohesive_energy_eV_per_atom": 3.46, "band_gap_eV": 0.0, "states_at_fermi_level_per_eV_per_atom": 0.31, "unenhanced_sommerfeld_coefficient_mJ_per_K2_per_mol_of_atoms": 0.74, "density_g_per_cm3": 9.93, "volume_Å3_per_atom": 22.41, "magnetic_order": "none", "formation_energy_with_spin_orbit_eV_per_atom": -0.496, "band_gap_with_spin_orbit_eV": 0.0, "states_at_fermi_level_with_spin_orbit_per_eV_per_atom": 0.33, "dimensions_of_bonding": 3, "is_polar": false, "nearest_neighbours_Å": {"Au–Al": 2.56, "Ag–Al": 2.63, "Sr–Au": 3.27}, "neighbours": {"Sr": "8 Au at 3.27 Å and 4 Ag at 3.37 Å [cuboctahedron]", "Ag": "1 Al at 2.63 Å, 4 Au at 2.87 Å and 4 Sr at 3.37 Å", "Au": "1 Al at 2.56 Å, 2 Ag at 2.87 Å, 2 Au at 3.07 Å and 4 Sr at 3.27 Å", "Al": "4 Au at 2.56 Å and 2 Ag at 2.63 Å"}, "shortest_distances_of_other_pairs_Å": {"Ag–Ag": 3.74}, "lowest_mixture_of_other_formulas": [{"formula": "SrAu2Al", "space_group": "Pnma", "share_of_atoms": 0.444, "formation_energy_eV_per_atom": -0.754, "structure_is_by_analogy": true}, {"formula": "SrAu2", "space_group": "Imma", "share_of_atoms": 0.333, "formation_energy_eV_per_atom": -0.793, "structure_is_from": "the Materials Project"}, {"formula": "Ag", "share_of_atoms": 0.222}], "energy_above_that_mixture_meV_per_atom": 94}, "notes_on_the_results": {"notes": ["No lower state came from starting with parallel spins."]}, "run_times": {"relaxation_and_ground_state": ["The learned potential PET-MAD, first guess at the structure, which DFT may not use (9 atoms): 16 s on 4 vCPUs (AMD EPYC).", "r²SCAN single point, 5 runs (9 atoms): from 6 s (192 k-points, light settings) to 22 s (432 k-points) on 4 vCPUs (Intel Xeon), summing to 80 s.", "r²SCAN relaxation (9 atoms, 192 k-points, 5 steps): 13 s on 4 vCPUs (Intel Xeon).", "r²SCAN relaxation (9 atoms, 432 k-points, 5 steps): 10 s on 16 vCPUs (Intel Xeon).", "r²SCAN single point with band energies (9 atoms, 6×6×6 k-mesh, bands at 106 k-points): 9 s on 16 vCPUs (Intel Xeon).", "r²SCAN single point with density of states (9 atoms, 5×5×5 k-mesh, 10×10×10 k-mesh for the density of states): 16 s on 4 vCPUs (Intel Xeon).", "r²SCAN+SOC single point with density of states (9 atoms, 5×5×5 k-mesh, 10×10×10 k-mesh for the density of states): 24 s on 16 vCPUs (Intel Xeon).", "Together these used 20 vCPU-minutes."]}}